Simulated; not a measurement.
{"material": "amorphous Bi₅₈Pb₂₁Te₂₁ oxide", "family": "optical oxide films and glasses", "design": {"base": "Bi", "second": "Te", "second_percent": 21, "third": "Pb", "third_percent": 21, "fourth": null, "fourth_percent": 0}, "nominal_atomic_percent": {"Bi": 23.2, "O": 60.0, "Pb": 8.4, "Te": 8.4}, "method": "One cell of this glass, which learned potentials quenched from the melt and DFT then relaxed. One cell's values scatter about the glass's. Springs kept the hot anions from pairing. So fast a quench leaves more disorder than a real glass has, and the composition may really crystallise or unmix. VASP then calculated the cells in r²SCAN+rVV10 at one k-point, without spin. A cell counts as relaxed if no force is over 0.15 eV/Å. A learned potential proposes how the ions follow a strain or a field, and directions in which it slides are pinned. That can leave one cell's modulus a fifth too high. The moduli are Voigt's averages, an upper bound. Neighbours are counted within 1.32 times the cation's usual distance to its three nearest anions, and their means are over the cations. The mean bond length averages each kind of bond's median. The formation energy is from the elements' crystals and molecules, whose runs had their own cutoff and k-meshes, with no correction. The electrons' responses are plain r²SCAN's. ε∞ and the Born charges are from our DFT code, by perturbation theory on a 3×3×3 mesh, and the ions' part of κ from its r²SCAN+rVV10 forces at one k-point. For the charges and the ions' part, our DFT code first relaxed each cell's atoms and volume again, in r²SCAN+rVV10. ε∞, the other values and any relaxed structure shown are of the cells as VASP had relaxed them. The spectrum is VASP's, of independent electrons on a 2×2×2 mesh, with the empty bands raised by HSE06's shift. Tauc's line is fitted where α is 30,000 to 200,000 per cm, and no gap is given where it ends well below the cells' lowest transitions. The index is at 633 nm, from our DFT code's ε∞, with that spectrum's dispersion.", "check_against_measurements": {"summary": "Against measurements on dense films and bulk glasses of oxides and oxynitrides, this method's mean error, and its root-mean-square error in a change, were: density 1% low and 5% (45 cases); Young's modulus 18% low and 21% (29 cases); index 1% high and 3% (34 cases); dielectric constant κ 3% low and 37% (76 cases); Tauc gap 13% low and 23% (31 cases, and 1 with no value). Over amorphous materials of all sorts, they were 1% high and 2% for 50 bond lengths, and 1% high and 13% for 53 coordination numbers. No formation energy or thermal conductivity was compared. Those cases had ε∞, the Born charges and the forces from VASP, so the index and κ with our DFT code's haven't been compared with measurements.", "properties": {"density": {"bar": "met", "least_change_taken_as_resolved": "12%"}, "Young's modulus": {"bar": "missed, with an error in a change of 21% (23% among films), against a bar of 11% and 64% for predicting no change", "least_change_taken_as_resolved": "26%"}, "refractive index": {"bar": "missed, with an error in a change of 4.1% among films, against a bar of 3.5% and 19% for predicting no change", "least_change_taken_as_resolved": "7%"}, "dielectric constant κ": {"bar": "missed, with an error in a change of 37% (45% among films), against a bar of 15% and 90% for predicting no change", "least_change_taken_as_resolved": "57%"}, "Tauc gap": {"bar": "missed, with an error in a change of 23%, against a bar of 9% and 39% for predicting no change", "least_change_taken_as_resolved": "26%"}, "mean bond length": {"bar": "missed, with an error in a change of 2.7% among films, against a bar of 2% and 22% for predicting no change", "least_change_taken_as_resolved": "4%"}, "mean coordination number": {"bar": "missed, with an error in a change of 13% (15% among films), against a bar of 10% and 69% for predicting no change", "least_change_taken_as_resolved": "17%"}}}, "doubts": ["Our DFT code's relaxation rearranged it, moving an atom by 1.7 Å, so the ions' part of its κ is of a different structure from its other values."], "atoms_in_the_cell": {"Bi": 24, "O": 63, "Pb": 9, "Te": 9}, "density_g_per_cm3": 7.986, "youngs_modulus_gpa": null, "mean_coordination": 4.762, "mean_bond_length_angstrom": 2.254, "formation_energy_ev_per_atom": -1.255, "static_dielectric_constant": 29.805, "refractive_index": 2.371, "tauc_gap_ev": 2.959, "bulk_modulus_gpa": null, "shear_modulus_gpa": null, "electronic_dielectric_constant": 5.197, "hse06_gap_between_levels_at_gamma_ev": 3.078, "failures": [], "structure_from_the_learned_potential": {"cubic_cell_side_angstrom": 12.541, "positions_angstrom": {"Bi": [[10.442, 2.152, 2.846], [7.574, 6.086, 6.139], [9.844, 8.352, 4.375], [3.303, 8.567, 10.546], [7.343, 11.68, 2.539], [10.441, 0.163, 10.473], [3.929, 12.266, 4.67], [8.668, 9.534, 9.866], [12.165, 5.454, 2.87], [1.231, 8.269, 0.957], [6.389, 12.352, 11.293], [10.232, 3.901, 12.437], [7.636, 5.093, 2.638], [3.886, 4.978, 0.637], [6.521, 9.588, 5.455], [11.815, 11.765, 1.53], [10.511, 7.378, 0.368], [4.533, 11.062, 8.058], [11.15, 6.114, 6.569], [6.608, 8.16, 0.011], [0.592, 9.85, 3.96], [7.687, 0.075, 7.707], [3.659, 7.78, 6.615], [4.449, 10.498, 1.096]], "O": [[4.532, 8.666, 12.501], [1.522, 8.232, 5.671], [0.304, 5.288, 8.71], [12.018, 0.709, 3.055], [6.041, 7.56, 6.218], [6.603, 10.587, 7.343], [5.938, 3.752, 0.504], [5.529, 6.455, 11.117], [2.763, 4.35, 9.532], [9.182, 1.017, 4.252], [10.187, 3.442, 9.728], [4.516, 11.347, 11.54], [3.908, 3.947, 2.437], [0.299, 4.694, 5.965], [11.534, 9.176, 5.546], [0.154, 8.15, 2.887], [0.303, 1.119, 0.254], [8.287, 2.327, 7.935], [5.914, 0.168, 8.91], [2.035, 7.115, 11.361], [0.825, 10.769, 6.944], [10.213, 10.588, 10.889], [12.481, 11.931, 10.076], [1.711, 2.949, 7.34], [11.132, 10.639, 3.324], [2.288, 3.318, 0.098], [7.192, 6.385, 8.763], [4.264, 9.773, 6.182], [5.36, 1.779, 11.142], [7.044, 1.537, 2.728], [4.363, 0.087, 6.657], [12.533, 6.487, 0.891], [7.807, 6.621, 4.019], [2.869, 0.2, 9.216], [11.93, 8.926, 12.48], [9.268, 7.862, 11.121], [6.323, 3.922, 4.009], [10.844, 6.305, 4.481], [9.155, 7.508, 6.289], [5.418, 6.518, 1.87], [11.488, 3.349, 4.204], [3.808, 8.898, 2.917], [4.515, 1.643, 4.154], [4.41, 7.162, 8.667], [8.778, 3.567, 3.833], [2.285, 8.658, 8.158], [10.919, 5.711, 11.552], [7.999, 1.962, 12.036], [10.695, 0.873, 8.47], [9.663, 4.735, 7.101], [1.731, 2.897, 4.299], [1.853, 10.025, 11.223], [6.431, 9.754, 1.611], [8.543, 11.925, 9.461], [10.211, 5.053, 1.802], [7.031, 9.762, 11.162], [2.687, 6.442, 2.027], [8.348, 4.728, 11.815], [1.056, 10.815, 1.857], [8.7, 10.273, 5.036], [6.005, 12.287, 1.054], [5.859, 11.557, 4.047], [12.426, 3.508, 1.521]], "Pb": [[0.922, 5.148, 11.097], [3.914, 3.718, 4.633], [4.903, 1.876, 1.724], [4.269, 1.929, 8.956], [0.749, 0.251, 8.122], [10.427, 11.665, 5.239], [9.384, 5.871, 9.774], [2.293, 12.254, 11.375], [12.298, 9.599, 10.363]], "Te": [[10.125, 2.791, 7.965], [1.916, 4.77, 7.895], [6.849, 3.279, 11.412], [1.298, 2.267, 1.371], [4.098, 7.082, 3.129], [7.468, 2.29, 4.426], [0.559, 8.925, 7.157], [0.334, 2.836, 5.517], [5.517, 5.802, 9.359]]}}, "structure_relaxed_by_dft": {"cubic_cell_side_angstrom": 12.34, "positions_angstrom": {"Bi": [[10.084, 2.149, 2.797], [7.504, 5.93, 5.877], [9.6, 8.338, 4.108], [3.356, 8.469, 10.448], [7.414, 11.529, 2.583], [10.165, 0.177, 10.444], [3.837, 12.125, 4.638], [8.502, 9.375, 9.537], [12.054, 5.364, 2.775], [1.293, 8.205, 0.955], [6.358, 12.092, 11.146], [10.056, 3.818, 12.114], [7.514, 5.014, 2.447], [3.8, 4.891, 0.574], [6.335, 9.381, 5.286], [11.544, 11.44, 1.426], [10.295, 7.261, 0.417], [4.464, 10.824, 8.011], [11.035, 6.172, 6.215], [6.675, 7.94, 12.223], [0.559, 9.637, 3.994], [7.477, 0.097, 7.436], [3.627, 7.56, 6.545], [4.571, 10.251, 1.226]], "O": [[4.551, 8.424, 0.062], [1.435, 8.011, 5.666], [0.255, 5.263, 8.578], [11.486, 0.532, 3.084], [5.859, 7.311, 6.057], [6.53, 10.356, 7.233], [5.727, 3.585, 0.553], [5.592, 6.261, 10.916], [2.771, 4.34, 9.418], [8.892, 1.012, 4.24], [9.677, 3.841, 9.524], [4.471, 11.065, 11.412], [3.564, 3.826, 2.371], [0.388, 4.612, 5.748], [11.279, 8.95, 5.454], [0.245, 7.913, 2.893], [0.132, 1.017, 0.268], [8.081, 2.346, 7.804], [5.842, 0.133, 8.813], [2.087, 6.982, 11.261], [0.888, 10.577, 6.906], [9.876, 10.376, 10.837], [12.157, 11.719, 9.999], [1.562, 2.882, 7.356], [10.902, 10.287, 3.215], [2.245, 3.051, 12.293], [7.362, 6.411, 8.638], [4.162, 9.592, 6.097], [5.273, 1.689, 11.025], [6.892, 1.645, 2.656], [4.351, 0.092, 6.618], [0.021, 6.409, 0.799], [7.569, 6.642, 3.8], [2.816, 0.162, 9.152], [11.7, 8.907, 0.082], [8.973, 7.731, 10.985], [6.085, 3.992, 3.92], [10.544, 6.179, 4.178], [8.971, 7.486, 6.062], [5.441, 6.195, 1.754], [11.347, 3.274, 4.053], [4.306, 8.634, 3.148], [4.582, 1.686, 4.209], [4.583, 7.231, 8.57], [8.55, 3.57, 3.9], [2.248, 8.443, 8.14], [10.686, 5.693, 11.286], [7.908, 1.852, 11.752], [10.644, 1.276, 8.644], [9.506, 4.831, 6.882], [1.703, 2.398, 4.423], [1.812, 9.861, 11.101], [6.63, 9.621, 1.545], [8.56, 11.711, 9.075], [10.085, 4.981, 1.684], [6.757, 9.495, 10.716], [2.791, 6.473, 2.014], [8.064, 4.548, 12.047], [1.059, 10.647, 1.863], [8.45, 10.297, 4.637], [5.981, 12.096, 1.052], [5.756, 11.358, 3.971], [12.227, 3.456, 1.371]], "Pb": [[0.888, 5.068, 10.995], [3.668, 3.675, 4.571], [4.74, 1.728, 1.659], [4.194, 1.904, 8.865], [0.71, 0.286, 8.094], [10.289, 11.628, 5.028], [9.691, 6.178, 9.27], [2.34, 12.043, 11.334], [12.029, 9.453, 10.281]], "Te": [[9.864, 2.937, 7.864], [1.872, 4.704, 7.806], [6.744, 3.227, 11.287], [1.233, 2.161, 1.286], [4.271, 6.791, 3.143], [7.12, 2.366, 4.389], [0.561, 8.762, 7.169], [0.222, 2.728, 5.491], [5.67, 5.787, 9.108]]}}, "notes_on_the_results": {"why_null": "Values of youngs_modulus_gpa, bulk_modulus_gpa and shear_modulus_gpa that aren't known to be sound are left out."}, "run_times": ["r²SCAN response to a field in our DFT code, 8 runs (102 to 105 atoms): 45 to 51 s each on one H100.", "r²SCAN+rVV10 relaxation in our DFT code, 4 runs (102 to 105 atoms): 137 to 541 s each on 8 vCPUs (AMD EPYC, Intel Xeon).", "r²SCAN+rVV10 force constants in our DFT code, along moves proposed by the learned potential PET-MAD-S 1.6, 4 runs (102 to 105 atoms): 169 to 464 s each on 8 vCPUs (AMD EPYC, Intel Xeon)."]}